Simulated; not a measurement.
{"formula": "Hf5Ni2Pt", "space_group": "Ibam", "property": "orbital make-up of the electronic states", "method": {"name": "r²SCAN, with Löwdin's projections of the states", "program": "our DFT code", "known_error": "In our tests on 61 crystals, our DFT code and VASP agreed within 0.05 eV on a centre and 1 point on a share nine times in ten, but another choice of orbitals often changes a share by 10 to 60% of itself, and typically moves a centre by 0.1 eV, or by 0.3 for an early metal's d and 0.7 for a metal's p."}, "notes": ["Our DFT code projects the states on free atoms' orbitals, made orthogonal by Löwdin's method, and our own script averages over energy, so counts and shares are approximate.", "A shell's centre is the mean energy of the middle 80% of its filled states, over all its element's atoms, and its marks are the means around their 10% and 90% points. Its count includes its share of the bonds, so a formally empty shell has one too.", "Energies are from the Fermi level, and states are counted down to −12 eV, or −17 for Hf 5d. A shell may have gaps between its marks, so its centre is a mean and needn't be a level. Weight in a distant band can pull a mark far out, and the centre too.", "Densities of states are of both spins, and are converged to about 5%, except beside narrow peaks and in dips. Those at the Fermi level are averaged over about 0.1 eV, so beside a steep edge they take in its tail.", "The rest of the states lies in shells that aren't named, such as most elements' outer s, or in no orbital, as between the atoms. Most metals' empty p shells aren't projected on, so their neighbours' counts and shares take in part of that weight.", "These states are calculated without spin–orbit coupling, which would split Hf 5d and Pt 5d."], "structure": {"cell": {"a": 6.336, "b": 6.8, "c": 13.5}, "sites": [["Hf", "4c", 0, 0, 0], ["Hf", "16k", 0.1652, 0.3328, 0.1478], ["Ni", "8j", 0.1259, 0.6356, 0], ["Pt", "4a", 0, 0, 0.25]], "relaxed_in": "r²SCAN", "starting_structure": "a calculated one from the Alexandria database"}, "values": {"filled_shells": {"Hf 5d": {"electrons_per_atom": 3.1, "centre_eV": -2.19, "lower_mark_eV": -4.8, "upper_mark_eV": -0.3}, "Ni 3d": {"electrons_per_atom": 8.8, "centre_eV": -2.51, "lower_mark_eV": -3.4, "upper_mark_eV": -1.3}, "Pt 5d": {"electrons_per_atom": 8.7, "centre_eV": -4.49, "lower_mark_eV": -5.0, "upper_mark_eV": -3.1}}, "states_at_the_fermi_level_per_eV_per_atom": 0.96, "mean_states_per_eV_per_atom_in_ranges_from_the_fermi_level": {"−1.5 to 0 eV": 0.85, "−0.3 to 0 eV": 1.02, "0 to 0.3 eV": 0.84, "0 to 1.5 eV": 0.94}, "shares_at_the_fermi_level_percent": {"Hf 5d": 68, "Ni 3d": 14, "Pt 5d": 3, "the rest": 15}, "states_at_the_fermi_level_per_eV_per_atom_of_its_element": {"Hf 5d": 1.05, "Ni 3d": 0.53, "Pt 5d": 0.24}}, "ground_state": {"method": "r²SCAN", "program": "our DFT code", "energy_above_hull_meV_per_atom": 45, "magnetic_order": "none"}, "notes_on_the_results": {"notes": ["Within 1.5 eV of the Fermi level the density of states, per eV and atom and averaged over about 0.1 eV, is highest (1.13) at −0.45 eV. Within 1.5 eV of the Fermi level it is lowest (0.48) at −1.40 eV."]}, "run_times": {"this_property": ["Our DFT code, r²SCAN single point with density of states (16 atoms, 6×6×6 k-mesh, 12×12×12 k-mesh for the density of states): 3.1 min on 16 vCPUs (Intel Xeon)."]}}